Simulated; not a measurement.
{"formula": "SrF2", "space_group": "Fm-3m", "property": "the elastic constants, and the bulk, shear and Young's moduli", "method": {"name": "small strains, starting from the crystal as relaxed in BEEF-vdW", "program": "VASP 6.6.1", "run_in": "BEEF-vdW", "as_run": ["VASP strained the relaxed crystal, in BEEF-vdW."], "in_general": "The cell is strained slightly along each independent direction, its atoms are relaxed, and the elastic constants are read from the stresses, in the ground state's own method and magnetic order. The moduli are Hill's means for a dense polycrystal at 0 K. They say how a perfect crystal gives at first, and nothing of when it yields or breaks. Our DFT code, VASP or ABINIT gives the forces and stresses, and our own scripts fit the constants to them. Outside our DFT code they also relax the atoms, and they correct VASP's stress for its cutoff."}, "notes": ["VASP strained the relaxed crystal, in BEEF-vdW."], "structure": {"cell": {"a": 5.923}, "sites": [["Sr", "4a", 0, 0, 0], ["F", "8c", 0.25, 0.25, 0.25]], "relaxed_in": "BEEF-vdW", "starting_structure": "a measured one from the Crystallography Open Database"}, "values": {"bulk_modulus_in_GPa": 58, "shear_modulus_in_GPa": 30, "Young's_modulus_in_GPa": 76}, "notes_on_the_results": {"notes": ["Elastic constants in GPa (atoms relaxed under strains of about 1%): C₁₁ = 108, C₁₂ = 32.4, C₄₄ = 25.3.", "A polycrystal, by Hill's mean: bulk modulus 57.7 GPa, shear modulus 29.8 GPa, Young's modulus 76.2 GPa, Poisson's ratio 0.28."]}, "run_times": {"this_calculation": ["The learned potential PET-OMat, finite-difference Hessian to precondition DFT's relaxation, 2 runs (3 atoms): 6 to 7 s each on 4 vCPUs (AMD EPYC).", "VASP, BEEF-vdW relaxation in a fixed cell for the elastic constants, 2 runs (3 atoms, 7×7×7 k-mesh, 2 steps): 67 to 95 s each on 16 vCPUs (AMD EPYC).", "Together these used 44 vCPU-minutes."]}}